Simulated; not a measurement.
{"formula": "(NH4)2Fe(C2O4)Cl3·2H2O", "space_group": "P2_1/m", "property": "effective masses", "method": {"name": "r²SCAN+U+rVV10 without spin–orbit coupling or phonons, as the bare bands' conductivity masses, averaged over each edge's carriers at 300 K", "program": "The DFT code and BoltzTraP2 26.3.1"}, "notes": ["A carrier's mass is the harmonic mean over directions.", "The distance to the next band is the least at one k-point, among the states within 0.1 eV of the edge.", "The moments are held in their order, which a real crystal may have lost at 300 K. Another order, even of nearly the same energy, can halve or double a heavy mass.", "Values are capped at 50 mₑ. A heavier mass is only rough, and the interpolation's noise can make it far too light.", "These masses can depend strongly on the U, and with the same U two codes differed by a quarter in one of our tests. Real carriers in such a crystal may hop as small polarons, which are left out.", "Coordinates of k are in the reciprocal axes of the conventional cell.", "The remaining notes are on the crystal's structure and ground state.", "In our tests on oxides, the gap in r²SCAN with a U missed measured ones by 0.5 eV on average, and was about as often too wide as too narrow.", "r²SCAN+U+rVV10 can choose the wrong magnetic order, or give one to a crystal that really has none."], "caution": "Some of these results are doubtful; see the notes after them.", "values": {"electron_mass_mₑ": "over 50", "electron_masses_by_direction_mₑ": {"along b": 50, "at 2° from a": "over 50", "at 2° from the normal to the ab plane": "over 50"}, "electron_density_of_states_mass_mₑ": 30, "effective_density_of_conduction_states_at_300_K_per_cm3": 4e+21, "conduction_bottom_at": "zone-boundary point k = (0.5, 0.5, −0.5)", "distance_to_the_next_conduction_band_of_its_spin_eV": 0.0, "hole_mass_mₑ": 5.3, "hole_masses_by_direction_mₑ": {"along b": 2.6, "along a": 5.5, "normal to the ab plane": "over 50"}, "hole_density_of_states_mass_mₑ": 5.8, "effective_density_of_valence_states_at_300_K_per_cm3": 3.5e+20, "valence_top_at": "Γ", "distance_to_the_next_valence_band_of_its_spin_eV": 0.07}, "structure": {"cell": {"a": 8.801, "b": 7.416, "c": 9.122, "beta": 100.65}, "sites": [["N", "2e", 0.1567, 0.25, 0.4097], ["N", "2e", 0.5438, 0.25, 0.0734], ["H", "2e", 0.0662, 0.25, 0.4666], ["H", "2e", 0.2665, 0.25, 0.4789], ["H", "2e", 0.4655, 0.25, 0.6738], ["H", "2e", 0.5472, 0.25, 0.5381], ["H", "2e", 0.4491, 0.25, 0.1233], ["H", "2e", 0.5056, 0.25, 0.9606], ["H", "4f", 0.0654, 0.6407, 0.9009], ["H", "4f", -0.1517, 0.6382, 0.6569], ["H", "4f", 0.3919, 0.6351, 0.8934], ["Fe", "2e", 0.8802, 0.25, 0.8081], ["C", "4f", 0.1944, 0.1457, 0.8165], ["O", "2e", 0.4466, 0.25, 0.5663], ["O", "2e", 0.9439, 0.25, 0.0407], ["O", "4f", 0.062, 0.0718, 0.8133], ["O", "4f", 0.3183, 0.0679, 0.8213], ["Cl", "2e", 0.8355, 0.25, 0.5433], ["Cl", "4f", 0.2856, 0.5125, 0.1769]], "relaxed_in": "r²SCAN+U+rVV10 (U = 2.5 eV on Fe)", "starting_structure": "a measured one from the Crystallography Open Database"}, "ground_state": {"method": "r²SCAN+U+rVV10", "program": "dft", "energy_above_hull_meV_per_atom": 59, "magnetic_order": "antiferromagnetic"}, "notes_on_the_results": {"notes": ["The conduction band comes within 0.02 eV of its bottom at Γ too.", "Electrons, whose edge lies at the zone-boundary point k = (0.5, 0.5, −0.5): 49.9 mₑ along b, 920 at 2° from a and over 3800 at 2° from the normal to the ab plane, with a harmonic mean of 140. Their band comes within 0.02 eV of that edge at Γ, where the gap counts as direct. Their density-of-states mass, with all bands and valleys, is 29.6 mₑ. At the edge's own wavevector, the next band of its spin lies 0.05 eV higher. Among the states within 0.1 eV of the edge, that vertical distance falls to zero.", "Holes, whose edge lies at Γ: 2.62 mₑ along b, 5.53 along a and 1700 normal to the ab plane, with a harmonic mean of 5.33. Their density-of-states mass, with all bands and valleys, is 5.76 mₑ. At the edge's own wavevector, the next band of its spin lies 0.19 eV lower. Among the states within 0.1 eV of the edge, that vertical distance falls to about 0.07 eV.", "HSE06 puts the conduction bottom at zone-boundary point k = (0, 0, 0.5), so the electrons' masses may differ from these.", "HSE06 puts the valence top at zone-boundary point k = (0, 0, 0.5), so the holes' masses may differ from these.", "A check of the slopes at some points suggests that the interpolation makes the electrons about 8% too heavy.", "The remaining notes are on the crystal's structure and ground state.", "The crystal's relaxation moved far from the starting structure."], "on_the_method": {"known_error": "We have no test on magnets or on crystals of molecules or on bands as narrow as its electrons' and holes', whose masses depend strongly on the functional and the U, and whose real carriers often hop as small polarons."}}, "run_times": {"this_property": ["r²SCAN+U+rVV10 single point with band energies, 5 runs (52 atoms, 72 k-points, spin-polarised): from 37 s (bands at 1 k-point) to 5.7 min (bands at 320 k-points) on 16 vCPUs, summing to 15 min.", "BoltzTraP2, band interpolation and Boltzmann transport (52 atoms, 20 bands, 135 irreducible k-points): 6 s on 4 vCPUs (AMD EPYC).", "Together these used 3.9 vCPU-hours."]}}